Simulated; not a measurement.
{"formula": "ZrRuIr2", "space_group": "P4/mmm", "property": "optical response and colour of a metal", "method": {"name": "r²SCAN", "program": "dft", "known_error": "In our tests on 21 metals, its reflectance near 633 nm missed the measured one by 4 percentage points in the median, but by 19 to 28 in copper, TiN and AuAl₂, and in an earlier test by 38 in VN."}, "notes": ["The spectrum is that of independent particles, without local fields or spin–orbit coupling. The free electrons' damping isn't calculated, but taken as 0.1 eV. The transitions between bands are smeared by 0.1 eV, and their lifetimes, which would smooth peaks and dips, are left out.", "A reflectance is a flat surface's at normal incidence, and the colour is that of its mirror reflection in daylight. They and ε are means over polarisations. The film is free-standing and has that mean ε, and the sunlight is AM1.5G. The sphere is far smaller than the wavelength, and a value for a range is a mean over photon energy. The dip is the lowest clear local minimum from 390 to 750 nm, and its place is only rough.", "The lowest plasmon is taken as the first energy at which ε₁ rises through zero with an ε₂ under 2, or under 5 if that zero is sharp. The strongest peak of energy loss can lie far higher. Over 8 eV ε₁ often grazes zero, so the plasmon can be many eV wide, and another zero could have counted. Its energy hasn't been tested against measurement."], "values": {"unscreened_plasma_energy_of_free_electrons_eV": 6.78, "polarisation_of_plasmon_and_onset": "none, as they are those of the mean ε", "lowest_plasmon_eV": 13.25, "interband_onset_eV": null, "reflectance_percent": {"450 nm": 51, "550 nm": 55, "633 nm": 62, "650 nm": 62}, "permittivity_at_633_nm": {"ε1": -6.5, "ε2": 23}, "dip_in_reflectance": {"wavelength_nm": 480, "reflectance_percent": 49}, "interband_ε2": {"0.5 eV": 57, "0.75 eV": 51, "1 eV": 46, "1.25 eV": 44, "1.5 eV": 27, "2 eV": 22, "3 eV": 19, "5 eV": 13}, "plasmonic_quality_−ε1/ε2_at_633_nm": 0.28, "colour_CIELAB": {"L*": 79, "a*": 3, "b*": 5, "C*": 6}, "sunlight_absorbed_by_an_opaque_piece_percent": 34, "daylight_through_a_10_nm_film_percent": 22, "width_of_hyperbolic_range_eV": 0.0, "absorption_of_a_small_sphere_in_water_um2_per_um3": {"400 to 700 nm": 12, "700 to 1350 nm": 3.7}, "mean_interband_ε2_from_800_to_2500_nm": 45}, "structure": {"cell": {"a": 3.953, "c": 3.942}, "sites": [["Zr", "1a", 0, 0, 0], ["Ru", "1c", 0.5, 0.5, 0], ["Ir", "2e", 0, 0.5, 0.5]], "relaxed_in": "r²SCAN", "starting_structure": "a calculated one from the Alexandria database"}, "ground_state": {"method": "r²SCAN", "program": "dft", "energy_above_hull_meV_per_atom": 50, "magnetic_order": "none"}, "notes_on_the_results": {"notes": ["The mean ε₁ first rises through zero at 2.42 eV, but with an ε₂ of 18 that is too damped to count as a plasmon. The lowest zero that is sharp, or has little loss, is the plasmon at 13.25 eV.", "Up to 8 eV, the mean ε₂ of the transitions between bands has a local peak of 31 at 3.7 eV. It is already over 1 at 0.3 eV, the lowest energy that is looked at, so no onset is given. A clear window, in which it stays under 1 just above the plasmon, is looked for only where the plasmon lies under 5 eV.", "At 633 nm, depending on the polarisation, it reflects 63% across c and 60% along c, a contrast of 3 points.", "The absorption of a small sphere of it in water has no strong, clear peak between 0.5 and 5 eV, but rises to 36 μm² per μm³ by 5 eV. The sphere's plasmon needs ε₁ near −3.5 and a small ε₂.", "From 2.18 eV to 2.46 eV, ε₁ is negative for one polarisation and positive for another, and that is the widest of several such stretches. But to count as hyperbolic it has to be larger in size than ε₂ in both, and no such range is 0.05 eV wide. Within that stretch it comes nearest at 2.36 eV, where ε is −2.6 + 18i across c and 2.7 + 19i along c."]}, "run_times": {"this_property": ["r²SCAN single point with independent-particle optics (4 atoms, 972 k-points, 73 bands, k·p interpolation between the k-points): 31 s on 4 vCPUs (AMD EPYC)."]}}